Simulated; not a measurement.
{"material": "amorphous SiO₂/largely crystalline HfO₂ with an oxide layer of 75% Al and 25% Lu", "family": "dipole layers between amorphous silica and largely crystalline hafnia", "design": {"dopant": "Al", "codopant": "Lu", "share": 25}, "added_cations_1e14_per_cm2": {"Al": 5.44, "Lu": 1.81}, "method": "Learned potentials made this structure. NEP89 quenched the two films, and PET-MAD relaxed them, and then, with every mass set to 25 u, melted the middle of the stack at 5000 K, held it at 3200 K for 4.5 ps, cooled it to 1400 K in 9 ps and then to 100 K, and relaxed it. r²SCAN at 500 eV (PAW, Γ point, dipole correction) then relaxed it for up to 12 steps, towards 0.12 eV/Å. Atoms tagged 0 stayed where the potentials put them, and those tagged 2 moved as one body. The undoped stacks' and crystalline oxides' values were calculated beforehand in the DFT code, with the same PAW files. A threshold shift is the vacuum step of a blank, which is the same stack with a layer of HfO₂, less this stack's.", "check_against_measurements": "This method missed its check: for six elements, differences between mean shifts were 0.32 V off, where 0.25 was allowed and predicting no change gives 0.44. That supports a large change's direction, and not its size. The other quantities are unchecked. Measured with Al alone, in other stacks: +40 mV for each 10¹⁴/cm² (Suarez-Segovia et al., IEEE Electron Device Letters), and +0.12 V for 0.56 nm of its oxide (Zheng et al., IEEE Transactions on Electron Devices, 2022). No measured shift was compared for Lu.", "limits": "There is no silicon channel, gate metal or fixed charge, and the layer was put at the interface by hand. The potentials have no explicit long-range electrostatics. PET-MAD's energies favour large dipoles more than r²SCAN's do, so it probably exaggerates differences between layers. The slab's free faces can set its gap. The melt's height is fixed by an assumed volume for each oxide, which the added thickness mostly repeats.", "note": "This is one small glass. Its step scatters from glass to glass by 0.6 to 1.2 V, depending on the layer, so only the mean of many is a prediction. A state's shares are as the DFT code divides it among the atoms, and another division would give other shares.", "zero_of_the_shifts": "The blank only adds HfO₂ to HfO₂, which should shift nothing, yet its vacuum step lies 0.26 ± 0.05 V from that of the stack with no layer, for an unknown cause. So the zero of these shifts is unsure by about that much, and those from the blank were mostly more negative than the measured ones. This layer's mean shift is negative from the blank and positive from the stack with no layer, so the calculation doesn't show which way it moves a threshold.", "threshold_shift_of_all_cells_V": {"mean": -0.041, "standard_error": 0.077, "cells": 127, "mean_from_the_stack_with_no_layer": 0.223}, "r2SCAN": {"vacuum_step_hafnia_less_silica_eV": -1.155, "slab_gap_eV": 3.648, "highest_filled_state_shares": {"O": 0.94, "Si": 0.0, "Hf": 0.02, "Al": 0.03, "Lu": 0.0}, "lowest_empty_state_shares": {"O": 0.48, "Si": 0.0, "Hf": 0.51, "Al": 0.0, "Lu": 0.0}, "threshold_shift_V": -0.52, "largest_force_left_eV_per_angstrom": 1.077, "dopants": {"Al": {"effective_coordination_number": 4.0, "oxygen_bond_angstrom": 1.778, "share_of_its_oxygens_on_Si": 0.3, "share_of_its_oxygens_on_Hf": 0.55}, "Lu": {"effective_coordination_number": 4.51, "oxygen_bond_angstrom": 2.138, "share_of_its_oxygens_on_Si": 0.33, "share_of_its_oxygens_on_Hf": 0.56}}, "Si_O_Si_bridges": 43, "oxygens_on_one_Si": 10, "O_O_bonds": 0}, "structure_from_the_learned_potentials": {"cell_angstrom": [10.5, 10.5, 29.0], "elements": "O O O Si O O O Si Si Si O O O O Si O O O O O O O O O O Si Si O O O Si Si O Si O O Si O O O Si Si Si O Si O O Si O O O O O O O O Si O Si O O Si Si O Si O Si Si O Si O O O Hf O O Hf O O Hf O O O Hf O O Hf Hf Hf O O Hf Hf O O O Hf Hf O O O O O O O Hf O Hf Hf Hf O O O O O O O Hf O O Hf O O Hf O Hf O O O Hf Hf O Hf O O O O O O O O Hf Hf O O O O O Al O Lu Al O O Al O Al O O Al Lu Al O O", "tags": "10011101101011011000001010011010111000100000101001110010001011000011011122122111111212222111221121222212211112121222111122112111111121211222212111111111111111111111", "positions_angstrom": [[7.891, 1.235, 12.097], [8.244, 7.063, 5.316], [1.873, 1.411, 7.135], [1.355, 1.152, 13.263], [2.518, 6.803, 14.327], [2.364, 6.063, 10.214], [1.326, 9.439, 7.404], [6.869, 6.278, 11.094], [10.261, 2.906, 9.698], [7.905, 9.722, 8.612], [6.869, 3.668, 13.244], [9.821, 8.393, 6.594], [9.095, 9.38, 11.72], [1.739, 10.429, 12.265], [4.308, 3.884, 6.525], [10.189, 1.185, 13.427], [5.755, 2.946, 10.581], [9.495, 9.501, 8.941], [7.973, 9.884, 5.401], [5.726, 4.216, 5.801], [7.394, 2.097, 5.668], [3.8, 10.243, 7.63], [5.151, 5.305, 15.114], [7.485, 3.846, 7.718], [7.46, 5.89, 9.612], [7.238, 3.66, 6.105], [0.405, 1.994, 6.885], [1.121, 3.693, 10.081], [5.719, 5.256, 11.587], [1.698, 5.361, 7.871], [5.42, 8.544, 12.246], [2.68, 9.256, 8.252], [3.588, 3.874, 10.663], [2.569, 9.345, 11.433], [10.026, 1.777, 10.804], [7.784, 0.582, 7.731], [1.443, 4.853, 6.341], [3.001, 4.612, 5.83], [4.503, 3.354, 13.203], [8.394, 4.509, 5.326], [8.338, 4.94, 8.576], [3.43, 1.327, 7.525], [1.965, 6.646, 8.81], [0.536, 7.417, 8.868], [7.736, 10.195, 11.553], [4.382, 4.26, 8.129], [9.205, 4.114, 9.636], [0.031, 8.687, 7.997], [7.431, 8.528, 7.573], [2.365, 9.566, 9.831], [8.711, 9.398, 14.839], [6.628, 9.576, 12.591], [0.649, 3.451, 6.248], [0.347, 5.81, 5.538], [7.176, 10.039, 10.011], [4.195, 2.248, 6.438], [9.213, 5.822, 5.853], [9.158, 5.789, 7.48], [5.676, 3.724, 12.083], [9.852, 1.128, 6.004], [4.154, 9.395, 11.716], [2.193, 4.589, 10.826], [8.248, 0.815, 6.177], [3.086, 7.684, 8.192], [8.273, 8.459, 6.158], [10.147, 2.132, 8.28], [1.728, 6.655, 12.922], [4.504, 3.257, 9.503], [3.798, 1.894, 8.997], [9.33, 1.976, 12.26], [2.023, 7.894, 11.948], [6.056, 7.666, 11.009], [9.173, 0.951, 21.408], [5.249, 9.788, 22.109], [7.844, 5.089, 18.194], [3.976, 2.645, 23.306], [5.448, 6.108, 21.796], [8.024, 2.266, 18.648], [9.504, 7.721, 20.973], [1.301, 4.221, 19.215], [7.811, 10.308, 17.329], [1.18, 6.3, 19.73], [7.628, 2.28, 15.675], [2.869, 7.671, 23.053], [5.633, 2.642, 19.668], [1.081, 4.321, 21.613], [5.342, 2.575, 21.766], [7.803, 0.908, 22.944], [0.411, 6.317, 21.596], [1.395, 7.433, 16.965], [10.017, 1.956, 16.93], [4.348, 2.457, 17.941], [2.629, 4.324, 22.916], [3.43, 9.626, 23.501], [8.878, 3.808, 21.028], [7.26, 6.645, 20.801], [0.01, 2.519, 21.873], [0.682, 0.797, 18.158], [6.048, 8.057, 22.598], [6.897, 5.896, 23.293], [3.835, 4.228, 21.27], [6.363, 4.294, 21.389], [0.156, 6.472, 13.127], [8.763, 9.429, 22.906], [1.174, 8.266, 22.143], [8.61, 4.883, 13.817], [10.394, 9.95, 16.822], [7.93, 7.79, 19.284], [7.354, 3.811, 19.577], [8.024, 7.53, 22.468], [7.967, 6.356, 12.357], [9.172, 2.578, 23.426], [2.488, 1.238, 17.531], [1.498, 2.654, 23.478], [1.599, 6.08, 23.357], [1.153, 0.662, 21.938], [2.934, 8.313, 18.722], [8.873, 3.704, 16.806], [0.138, 4.565, 17.662], [8.224, 9.605, 19.893], [10.26, 9.758, 21.345], [3.902, 7.698, 21.395], [0.661, 9.627, 19.47], [8.819, 0.637, 15.892], [6.186, 10.465, 23.684], [5.845, 3.414, 15.131], [5.638, 9.214, 20.005], [0.607, 2.35, 19.711], [9.354, 6.786, 15.206], [5.972, 5.954, 17.112], [9.135, 8.23, 16.5], [5.201, 0.665, 18.096], [7.935, 4.222, 22.791], [5.64, 3.903, 17.269], [6.466, 0.847, 21.38], [5.332, 6.574, 19.037], [9.913, 4.159, 15.149], [6.696, 2.661, 23.274], [9.327, 5.954, 22.804], [3.852, 0.849, 21.43], [4.054, 5.936, 23.315], [6.861, 0.502, 19.05], [2.728, 1.044, 23.077], [4.353, 7.129, 16.488], [2.372, 4.222, 15.129], [7.486, 4.817, 15.595], [9.32, 3.547, 12.557], [7.324, 7.566, 17.278], [1.035, 7.873, 18.712], [9.714, 7.62, 18.377], [9.128, 8.026, 13.23], [4.406, 8.012, 19.597], [4.443, 2.038, 15.853], [1.846, 2.539, 12.62], [2.755, 3.646, 13.588], [1.972, 1.034, 14.709], [3.158, 0.723, 15.903], [3.382, 9.548, 15.961], [2.969, 3.853, 18.449], [3.024, 8.218, 16.929], [0.972, 5.548, 15.8], [4.255, 6.765, 14.734], [2.211, 5.085, 12.417], [5.084, 7.658, 13.524]]}, "structure_after_r2SCAN": {"cell_angstrom": [10.5, 10.5, 29.0], "elements": "O O O Si O O O Si Si Si O O O O Si O O O O O O O O O O Si Si O O O Si Si O Si O O Si O O O Si Si Si O Si O O Si O O O O O O O O Si O Si O O Si Si O Si O Si Si O Si O O O Hf O O Hf O O Hf O O O Hf O O Hf Hf Hf O O Hf Hf O O O Hf Hf O O O O O O O Hf O Hf Hf Hf O O O O O O O Hf O O Hf O O Hf O Hf O O O Hf Hf O Hf O O O O O O O O Hf Hf O O O O O Al O Lu Al O O Al O Al O O Al Lu Al O O", "tags": "10011101101011011000001010011010111000100000101001110010001011000011011122122111111212222111221121222212211112121222111122112111111121211222212111111111111111111111", "positions_angstrom": [[7.824, 1.232, 12.048], [8.244, 7.063, 5.316], [1.873, 1.411, 7.135], [1.237, 0.976, 13.232], [2.775, 6.619, 14.144], [2.42, 6.072, 10.206], [1.326, 9.439, 7.404], [6.902, 6.238, 11.05], [10.247, 2.899, 9.696], [7.905, 9.722, 8.612], [6.84, 3.569, 13.195], [9.821, 8.393, 6.594], [8.829, 9.257, 11.696], [1.5, 10.199, 12.257], [4.308, 3.884, 6.525], [10.074, 1.158, 13.411], [5.814, 2.944, 10.481], [9.495, 9.501, 8.941], [7.973, 9.884, 5.401], [5.726, 4.216, 5.801], [7.394, 2.097, 5.668], [3.8, 10.243, 7.63], [5.095, 4.951, 15.063], [7.485, 3.846, 7.718], [7.406, 5.885, 9.53], [7.238, 3.66, 6.105], [0.405, 1.994, 6.885], [1.122, 3.669, 10.037], [5.753, 5.218, 11.584], [1.698, 5.361, 7.871], [5.391, 8.427, 12.284], [2.68, 9.256, 8.252], [3.623, 3.868, 10.613], [2.346, 9.103, 11.452], [9.992, 1.769, 10.796], [7.784, 0.582, 7.731], [1.443, 4.853, 6.341], [3.001, 4.612, 5.83], [4.511, 3.159, 13.045], [8.394, 4.509, 5.326], [8.338, 4.94, 8.576], [3.43, 1.327, 7.525], [1.965, 6.646, 8.81], [0.536, 7.417, 8.868], [7.554, 10.191, 11.533], [4.382, 4.26, 8.129], [9.198, 4.114, 9.644], [0.031, 8.687, 7.997], [7.431, 8.528, 7.573], [2.319, 9.465, 9.858], [9.008, 9.206, 14.556], [6.289, 9.768, 12.485], [0.649, 3.451, 6.248], [0.347, 5.81, 5.538], [7.093, 10.065, 9.95], [4.195, 2.248, 6.438], [9.213, 5.822, 5.853], [9.158, 5.789, 7.48], [5.694, 3.656, 12.009], [9.852, 1.128, 6.004], [3.887, 8.918, 11.881], [2.218, 4.562, 10.729], [8.248, 0.815, 6.177], [3.086, 7.684, 8.192], [8.273, 8.459, 6.158], [10.147, 2.132, 8.28], [1.736, 6.437, 12.961], [4.544, 3.244, 9.464], [3.798, 1.894, 8.997], [9.245, 1.995, 12.229], [1.548, 7.707, 11.953], [6.096, 7.639, 11.019], [9.053, 0.388, 21.166], [5.129, 9.225, 21.866], [7.902, 4.616, 18.178], [3.855, 2.082, 23.064], [5.328, 5.546, 21.554], [7.877, 1.58, 18.541], [9.421, 7.148, 20.701], [1.34, 3.741, 19.052], [7.7, 9.838, 16.85], [1.124, 5.841, 19.507], [7.646, 1.981, 15.48], [2.749, 7.108, 22.81], [5.454, 2.066, 19.452], [0.961, 3.758, 21.371], [5.222, 2.012, 21.524], [7.682, 0.346, 22.702], [0.291, 5.754, 21.354], [1.486, 7.034, 16.713], [10.002, 1.63, 16.813], [4.29, 1.95, 17.74], [2.508, 3.761, 22.673], [3.31, 9.063, 23.259], [8.742, 3.21, 20.797], [7.156, 6.092, 20.586], [-0.11, 1.956, 21.631], [0.646, 0.375, 18.003], [5.928, 7.494, 22.355], [6.777, 5.333, 23.051], [3.715, 3.665, 21.028], [6.243, 3.731, 21.147], [0.295, 6.211, 13.538], [8.643, 8.866, 22.664], [1.054, 7.703, 21.901], [8.443, 4.847, 13.822], [10.281, 9.618, 16.696], [8.049, 7.024, 19.03], [7.202, 3.179, 19.339], [7.904, 6.967, 22.225], [8.12, 6.225, 12.155], [9.051, 2.015, 23.183], [2.457, 0.774, 17.365], [1.378, 2.091, 23.236], [1.479, 5.517, 23.115], [1.033, 0.099, 21.695], [2.873, 7.93, 18.51], [8.898, 3.403, 16.689], [0.173, 4.153, 17.53], [8.087, 8.911, 19.475], [10.14, 9.196, 21.102], [3.782, 7.135, 21.152], [0.554, 9.112, 19.247], [8.92, 0.394, 15.62], [6.066, 9.902, 23.441], [5.854, 3.049, 15.029], [5.448, 8.753, 19.788], [0.59, 1.872, 19.509], [8.757, 6.695, 14.823], [5.869, 5.504, 17.014], [8.826, 8.033, 16.275], [5.113, 0.119, 17.731], [7.815, 3.659, 22.549], [5.682, 3.404, 17.186], [6.346, 0.284, 21.137], [5.143, 5.981, 18.952], [9.81, 4.06, 15.086], [6.576, 2.098, 23.032], [9.207, 5.391, 22.561], [3.732, 0.286, 21.188], [3.934, 5.374, 23.073], [6.723, -0.179, 18.739], [2.608, 0.482, 22.834], [4.465, 6.881, 16.386], [2.394, 3.923, 14.973], [7.406, 4.505, 15.624], [9.295, 3.554, 12.526], [7.194, 7.101, 17.183], [1.0, 7.426, 18.422], [9.731, 7.115, 17.913], [9.399, 7.834, 13.02], [4.287, 7.492, 19.396], [4.385, 1.675, 15.628], [1.865, 2.272, 12.528], [2.784, 3.408, 13.427], [1.773, 0.778, 14.703], [3.11, 0.354, 15.69], [3.311, 9.187, 15.658], [2.961, 3.46, 18.156], [3.049, 7.895, 16.715], [1.027, 5.18, 15.701], [4.45, 6.534, 14.639], [2.125, 4.9, 12.334], [5.414, 7.487, 13.579]]}, "run_times": ["melt and quench of 2 cells with the learned potential PET-MAD, 64 runs (164 atoms): 2,126 to 6,002 s each on 4 vCPUs (AMD EPYC, Intel Xeon).", "r²SCAN relaxation, 128 runs (164 atoms): 113 to 1,000 s each on 16 vCPUs (AMD EPYC, Intel Xeon).", "HSE06 single point, 4 runs (164 atoms): 379 to 558 s each on 16 vCPUs (AMD EPYC)."]}